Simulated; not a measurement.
{"formula": "Ca2NiSbO6", "space_group": "P-1", "property": "Mössbauer parameters", "of": {"nucleus": "121Sb"}, "method": {"name": "r²SCAN", "program": "dft", "known_error": "In our tests its isomer shifts missed 16 measured ones by 0.5 mm/s on average, and its quadrupole couplings missed 83 measured ones of various elements, three of them Sb's, by 10% in the median."}, "notes": ["The parameters are for atoms at rest. Velocities are for the γ ray of 37.13 keV. They are calculated without the U, on the structure and in the magnetic order that r²SCAN+U gave. The coupling is eQVzz, for the ground level's tabulated quadrupole moment Q of −543 mb (Stone, IAEA, INDC(NDS)-0833, 2021). A site's number counts its element's sites in the structure's order.", "The hyperfine field rests on the calculated magnetic order, leaves out its orbital and dipolar parts, and isn't given as a value. At Sb in Pd₂MnSb it was 15% too large (Phys. Rev. C 13, OSTI 7362589).", "The isomer shift is against InSb, from the density at the nucleus by a straight line that is fitted to the measured shifts of 16 sites. In our tests that line put InSb itself at +0.47 mm/s, and not at zero. How well it ranks similar crystals hasn't been tested.", "Spin–orbit coupling is left out, which can move the gradients at and beside Sb. In our tests it moved some heavy elements' by next to nothing, and Bi's in Bi₂Se₃ by over half.", "The gradients are those of the magnetic state, whose order, uneven filling of the orbitals or slight distortion can give a site a gradient or an asymmetry that the structure's symmetry forbids.", "The remaining notes are on the crystal's structure and ground state.", "In our tests on oxides, the gap in r²SCAN with a U missed measured ones by 0.5 eV on average, and was about as often too wide as too narrow.", "r²SCAN+U can choose the wrong magnetic order, or give one to a crystal that really has none.", "With a U, an order of the d orbitals can distort a crystal far more than it really does."], "caution": "The crystal's structure or ground state is in some doubt; see the notes after the results.", "structure": {"cell": {"a": 5.45, "b": 5.572, "c": 7.517, "alpha": 89.47, "beta": 89.76, "gamma": 86.6}, "sites": [["Ca", "2i", 0.0056, 0.5525, 0.2494], ["Ca", "2i", 0.4858, 0.0509, 0.2495], ["Ni", "1a", 0, 0, 0], ["Ni", "1h", 0.5, 0.5, 0.5], ["Sb", "1b", 0, 0, 0.5], ["Sb", "1e", 0.5, 0.5, 0], ["O", "2i", 0.0917, 0.0275, 0.7556], ["O", "2i", 0.1917, 0.28, 0.4539], ["O", "2i", 0.2156, 0.308, 0.0426], ["O", "2i", 0.2947, 0.8025, 0.0463], ["O", "2i", 0.3033, 0.7903, 0.45], ["O", "2i", 0.408, 0.5323, 0.7438]], "relaxed_in": "r²SCAN+U (U = 2.4 eV on Ni)", "starting_structure": "a calculated one from the Alexandria database"}, "values": {"sites": {"Sb1": {"isomer_shift_mm_per_s": 7.85, "quadrupole_coupling_mm_per_s": 3.86, "Vzz_1e21_V_per_m2": -8.8, "asymmetry": 0.26, "Vzz_axis": "towards a neighbouring O", "contact_hyperfine_field_T": null}, "Sb2": {"isomer_shift_mm_per_s": 7.86, "quadrupole_coupling_mm_per_s": 3.96, "Vzz_1e21_V_per_m2": -9.03, "asymmetry": 0.14, "Vzz_axis": "towards a neighbouring O", "contact_hyperfine_field_T": null}}, "mean_isomer_shift_mm_per_s": 7.85}, "ground_state": {"method": "r²SCAN+U", "program": "dft", "energy_above_hull_meV_per_atom": 44, "magnetic_order": "ferromagnetic", "kind_of_order_is_decided_in_this_method": false}, "notes_on_the_results": {"notes": ["At Sb1 the calculation gives a contact hyperfine field of +25.4 T, counted as positive along the crystal's net spin moment.", "At Sb2 the calculation gives a contact hyperfine field of +26.2 T, counted as positive along the crystal's net spin moment.", "By Löwdin's projections, Sb1's valence shell holds 0.96 s and 1.81 p electrons, of which the p orbital along the axis of Vzz holds 0.61 electrons, and the two across it 0.60 each on average; Sb2's valence shell holds 0.96 s and 1.81 p electrons, of which the p orbital along the axis of Vzz holds 0.61 electrons, and the two across it 0.60 each on average. These counts move charge from anions to cations, so they compare only between sites with like neighbours, and to about 0.03 electron. In our tests an imbalance of under 0.2 electron followed the gradient poorly. In a few test crystals an s electron was worth about −19 mm/s of shift, and a p electron +1.", "The remaining notes are on the crystal's structure and ground state.", "The crystal's relaxation began in space group P2_1/c with 20 atoms in the primitive cell, and didn't keep that symmetry.", "The magnetic order is undecided, since the lowest states are too close to rank with confidence.", "The gap depends on the order: in r²SCAN+U and on the same k-points, another state, with opposed spins and no net moment, has a gap that is 0.17 eV wider.", "The electrons with a U may settle in several states, and this is the lowest that a search found in this cell."]}, "run_times": {"this_property": ["r²SCAN single point, 3 runs (40 atoms, spin-polarised): from 55 s (3×3×3 k-mesh) to 2.7 min (90 k-points) on 16 vCPUs (AMD EPYC), summing to 6.2 min.", "r²SCAN single point with electric field gradients (40 atoms, 90 k-points, spin-polarised): 2.2 min on 16 vCPUs (AMD EPYC).", "Together these used 2.2 vCPU-hours."]}}